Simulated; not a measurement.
{"formula": "KCu2VS4", "space_group": "Ama2", "property": "Pockels effect", "method": {"name": "r²SCAN perturbation theory for χ⁽²⁾, the Raman tensors, the Born charges and the vibrations at Γ, in a clamped cell at 0 K and at low optical frequency", "program": "The DFT code, with our own scripts for combining those by Veithen, Gonze and Ghosez's formula", "known_error": "In our tests on three crystals whose gaps in r²SCAN are under 1.5 eV, CdSe's r was 0.9 times the measured one, GaAs's 1.4 times, and CuCl's had the wrong sign."}, "notes": ["r is in Voigt's notation, with x, y and z along a, b and c. Symmetry gives the entries that aren't listed, and all change sign in the inverted crystal.", "Each largest value is over all polarisations of the light and directions of the field. The field's sense, which isn't given, is the one that makes r positive, and its parts' signs follow that.", "A field E changes the refractive index n by −n³rE/2.", "Copper's filled 3d levels lie too high in r²SCAN, which often makes the gap far too narrow, so the electrons' response may be several times too large.", "The remaining notes are on the crystal's structure and ground state.", "r²SCAN puts Cu's and Ag's filled d levels too high, so such a compound's gap is typically 0.6 to 1.1 eV too narrow, and can close."], "values": {"largest_r_pm_per_V": 2.25, "largest_n3r_pm_per_V": 31.0, "largest_n3r_over_the_permittivity_along_the_field_pm_per_V": 3.46, "of_the_largest_r": {"light_polarised": "at θ = 46° from z and φ = 90° from x", "field": "at θ = 43° from z and φ = 90° from x", "electrons_part_pm_per_V": 2.07, "ions_part_pm_per_V": 0.18, "clamped_permittivity_along_the_field": 8.97, "vibrations_that_give_most": [{"frequency_cm-1": 97, "part_pm_per_V": 0.4, "kinetic_energy": "49% on K, 37% on Cu and 12% on S"}, {"frequency_cm-1": 90, "part_pm_per_V": 0.35, "kinetic_energy": "77% on K and 14% on Cu"}, {"frequency_cm-1": 67, "part_pm_per_V": 0.31, "kinetic_energy": "91% on K"}]}, "of_the_largest_n3r": {"light_polarised": "at θ = 35° from z and φ = 90° from x", "field": "at θ = 42° from z and φ = 90° from x", "refractive_index": 2.426, "r_pm_per_V": 2.17, "electrons_part_pm_per_V": 1.88, "ions_part_pm_per_V": 0.29, "vibrations_that_give_most": [{"frequency_cm-1": 67, "part_pm_per_V": 0.33, "kinetic_energy": "91% on K"}, {"frequency_cm-1": 90, "part_pm_per_V": 0.32, "kinetic_energy": "77% on K and 14% on Cu"}]}, "r_pm_per_V": {"r23": 1.7, "r33": 1.59, "r42": 1.54, "r51": -1.46, "r13": 0.13}, "electrons_parts_pm_per_V": {"r23": 1.9, "r33": 0.98, "r42": 1.48, "r51": -0.7, "r13": -0.84}, "ions_parts_pm_per_V": {"r23": -0.19, "r33": 0.61, "r42": 0.05, "r51": -0.76, "r13": 0.98}, "refractive_indices_for_light_polarised": {"along a": 2.306, "along b": 2.241, "along c": 2.535}}, "structure": {"cell": {"a": 7.345, "b": 17.975, "c": 5.368}, "sites": [["K", "4b", 0.25, 0.1822, 0], ["Cu", "4a", 0, 0, 0.2585], ["Cu", "4b", 0.25, 0.393, 0.2407], ["V", "4b", 0.25, 0.3906, 0.741], ["S", "4b", 0.25, 0.2938, 0.5049], ["S", "4b", 0.25, 0.4923, 0.5063], ["S", "8c", 0.0072, 0.3915, 0.976]], "relaxed_in": "r²SCAN", "starting_structure": "a calculated one from the Materials Project"}, "ground_state": {"method": "r²SCAN", "program": "dft", "energy_above_hull_meV_per_atom": 0, "magnetic_order": "none"}, "notes_on_the_results": {"notes": ["The electrons' response keeps r²SCAN's own gap, which is about 1.3 eV on its k-mesh, though a mesh can miss the band edges. The cell is clamped, as above its acoustic resonances, so the part that a piezoelectric strain adds is left out.", "The ratio of n³r to the clamped permittivity along the field is largest for about the same light and field as n³r. That permittivity is 8.93."]}, "run_times": {"this_property": ["r²SCAN DFPT Raman tensors and χ⁽²⁾ with their ground state (16 atoms, 75 k-points, further k-points of its own for the field's response): 4.5 min on 16 vCPUs (Intel Xeon).", "r²SCAN DFPT Γ-point phonons, permittivity and Born charges with their ground state (16 atoms, 72 k-points, further k-points of its own for the field's response): 6.8 min on 4 vCPUs (Intel Xeon Platinum 8488C).", "r²SCAN DFPT Γ-point phonons with their ground state (16 atoms, 240 k-points): 9 s on one H100 GPU.", "Together these used 98 vCPU-minutes and 9 s of an H100."]}}